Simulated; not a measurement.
{"formula": "ZrNbP", "space_group": "Pnma", "property": "phonon-limited electrical resistivity", "method": {"name": "Harmonic phonons and their coupling to the electrons by linear response in r²SCAN, without spin–orbit coupling, and then the Boltzmann equation, whose result our own script scales to the converged plasma energy", "program": "dft", "known_error": "In our tests it gave 0.35 to 1.6 times the measured resistivities of 37 compounds, and typically 0.85 times."}, "notes": ["The mesh of phonons stands for a supercell 13 Å wide. The electrons' smearing of 0.4 eV, with which the phonons were calculated, can hide a weak charge-density wave. For the sums over the Fermi surface, the phonons and their coupling were interpolated onto a much denser mesh.", "The resistivity that is given without an axis is the inverse of the conductivity's mean over directions, the mean free path is a mean too, and the plasma energy a root mean square.", "The mean free path isn't scaled to the converged plasma energy, and its convergence with the mesh for the Fermi surface wasn't checked. With an eighth of the points on the mesh for the Fermi surface, the resistivity comes out within 1%, and the wire's differs by under 1%. The full mesh's density of states is within 3% of the converged one. The phonons' own mesh wasn't refined. At q = (0, 0, 0.5), q = (0, 0.5, 0.5), q = (0.5, 0, 0) and q = (0.5, 0.5, 0) in the reciprocal axes of the cell that is given, where a distortion would double the primitive cell, the phonons are merely interpolated, so an instability there could be missed.", "In our tests on 20 superconductors, λ in r²SCAN was typically 1.5 times the value inferred from experiment."], "values": {"resistivity_300K_microohm_cm": 37, "resistivity_by_axis_300K_microohm_cm": {"a": 34, "b": 43, "c": 33}, "resistivity_rise_300K_percent_per_K": 0.39, "resistivity_77K_microohm_cm": 3.8, "resistivity_of_8nm_wire_along_best_of_three_axes_300K_microohm_cm": 55, "current_weighted_mean_free_path_300K_nm": 6.0, "drude_lifetime_300K_fs": 13, "electronic_thermal_conductivity_by_wiedemann_franz_300K_W_per_m_K": 20, "plasma_energy_eV": 3.3, "plasma_energy_by_axis_eV": {"a": 3.4, "b": 3.0, "c": 3.4}, "root_mean_square_fermi_speed_1e6_m_per_s": 0.4, "states_of_both_spins_at_fermi_level_per_eV_per_atom": 0.45, "electron_phonon_coupling_lambda": 0.36, "transport_electron_phonon_coupling": 0.36, "phonon_energy_below_which_half_of_the_transport_coupling_lies_meV": 23, "phonon_energy_below_which_half_of_the_resistivity_at_77K_lies_meV": 21}, "structure": {"cell": {"a": 6.893, "b": 3.577, "c": 8.32}, "sites": [["Zr", "4c", 0.0357, 0.25, 0.1687], ["Nb", "4c", 0.1383, 0.25, 0.5597], ["P", "4c", 0.2605, 0.25, 0.858]], "relaxed_in": "r²SCAN", "starting_structure": "a measured one from the Crystallography Open Database"}, "ground_state": {"method": "r²SCAN", "program": "dft", "energy_above_hull_meV_per_atom": 0, "magnetic_order": "none"}, "notes_on_the_results": {"notes": ["In μΩ cm, the resistivity is 1207 times the transport coupling, λ_tr, over the square of the plasma energy in eV, times 0.92 for how fully 300 K excites the phonons, and times 0.99 for the rest: the current favours the states that scatter least, and the bands change within kT of the Fermi level. The rise with temperature and the value at 77 K are by Ziman's formula, which at 77 K lay 10 to 80% above the full Boltzmann equation in our tests.", "The wire is a square one along a, the best of three directions at right angles, whose walls scatter every electron diffusely. Wires in other directions may differ: in our two tests on cubic metals, they gave up to 7% more in NiAl, and about twice as much in ReO₃."]}, "run_times": {"this_property": ["r²SCAN single point, 2 runs (12 atoms): 9 s (60 k-points) and 25 s (420 k-points) on 4 vCPUs (AMD EPYC).", "r²SCAN relaxation (12 atoms, 192 k-points, 3 steps): 9 s on 16 vCPUs (AMD EPYC).", "r²SCAN DFPT electron–phonon coupling with its ground state, Boltzmann resistivity and Eliashberg equations (12 atoms, 216 k-points, 8-point q-mesh, 4,096-point fine k- and q-mesh): 64 min on 60 vCPUs (Intel Xeon).", "Together these used 64 vCPU-hours."]}}